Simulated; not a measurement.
{"formula": "AlSiP", "space_group": "R3m", "property": "spontaneous polarisation and its reversal", "method": {"name": "r²SCAN, with a search for a non-polar structure from which the Berry phase could be followed, at 0 K", "program": "The DFT code, with our own scripts for that search", "known_error": "The error of these figures isn't known, since our tests against measurement counted no such run."}, "notes": ["Of two far references that were found, DFT was given only the one that a learned potential, PET-OMat, chose after relaxing each itself. No value here is the potential's.", "References were sought only in the crystal's primitive cell. An antipolar order that needs a larger cell wasn't tried, and could lie far lower, even below the crystal.", "The search can miss a real ferroelectric, as in our tests it did NaNO₂, which reverses by turning its groups.", "The remaining notes are on the crystal's structure and ground state.", "The gap in r²SCAN is typically 20 to 30% too narrow, by our tests."], "caution": "Some of these results are doubtful; see the notes after them.", "values": {"spontaneous_polarisation_μC_per_cm2": null, "switching_barrier_upper_bound_meV_per_atom": null, "polar_well_depth_upper_bound_meV_per_atom": null, "ideal_switching_field_upper_bound_MV_per_cm": null}, "structure": {"cell": {"a": 3.856, "c": 28.693}, "sites": [["Al", "3a", 0, 0, 0], ["Al", "3a", 0, 0, 0.4445], ["Si", "3a", 0, 0, 0.2194], ["Si", "3a", 0, 0, 0.9133], ["P", "3a", 0, 0, 0.1397], ["P", "3a", 0, 0, 0.3623]], "relaxed_in": "r²SCAN", "starting_structure": "a calculated one from the Alexandria database"}, "ground_state": {"method": "r²SCAN", "program": "dft", "energy_above_hull_meV_per_atom": 61, "magnetic_order": "none"}, "notes_on_the_results": {"notes": ["This run failed a check, so its figures are only in these notes, as calculated, and aren't given as values. The non-polar structure that was found is so distant that, without a firm path to it, it says little of the polar well.", "No polarisation or barrier is given. The reference is a non-polar structure halfway to the reversed crystal, but it has no gap, or one under 0.15 eV, in r²SCAN (whose gaps are usually too narrow). Each atom is taken straight to a nearby place of its kind in the reversed copy, so routes on which a group turns far, and most on which layers slide, aren't tried.", "Relaxed with its symmetry held, the reference has space group C2/m, and came out 388 meV per atom above the crystal.", "With its own axes and origin, it has a = 6.733 Å, b = 3.804 Å, c = 9.799 Å and beta = 99.52°, with Al at 4i (0.1313, 0, 0.2004), Si at 4i (0.1563, 0, 0.4611) and P at 4i (0.216, 0, 0.8787).", "The reference lies so high that it says little of how firmly the crystal is polar, and no depth is given for the polar well.", "The search found only far references, which take a large shear, or a shift of over 1.2 Å for some atom or 0.56 Å as a root mean square. A real crystal may well not switch by so long a route."]}, "run_times": {"this_property": ["The learned potential PET-OMat, screening of polarisation-switching paths (6 atoms, 2 paths): 11 s on 4 vCPUs (AMD EPYC).", "r²SCAN relaxation (6 atoms, 72 k-points, 14 steps): 17 s on 4 vCPUs (AMD EPYC).", "r²SCAN relaxation, 2 runs (6 atoms): 9 s (300 k-points, 9 steps) and 15 s (735 k-points, 7 steps) on 16 vCPUs (AMD EPYC).", "Together these used 8.3 vCPU-minutes."]}}